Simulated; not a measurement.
{"formula": "Zn4SeS3", "space_group": "R3m", "property": "point defect", "of": {"defect": "S vacancy", "site": ["S", "3a", 0, 0, 0.558]}, "method": {"name": "r²SCAN supercell at one k-point, searched from several starting structures in PBEsol, corrected for its size, and set against HSE06's band edges", "program": "VASP 6.6.1, with our DFT code for the band edges and the permittivity, and pydefect 0.10.1 for the correction", "known_error": "Seven anion vacancies' levels were 0.6 eV from measured ones on average; formation energies were 0.5 eV off for Schottky and Frenkel pairs, nearly all in halides, and a like calculation of neutral oxygen vacancies was 0.8 eV off."}, "notes": ["Charges from +2 to −2 were calculated, in a supercell of 56 atoms whose images lie 10.2 Å apart. There, at one mean-value k-point, away from Γ, VASP relaxed 15 defect structures with PBEsol, and then, with r²SCAN, the best at each charge that the defect held. A relaxation stops, often at its first step in the second functional, once it is predicted to gain under 4 meV more in the first or 8 meV in the second, and that gain is counted. One that runs out of steps may have up to 50 meV left. The size correction (after Kumagai and Oba) uses a static permittivity of 8.8. Of three sites it is on the one that is lowest at a charge of +2, by 0.06 and 0.07 eV in PBEsol. Its other charges were started only there, and on another site its levels may differ.", "The remaining notes are on the crystal's structure and ground state.", "The gap in r²SCAN is typically 20 to 30% too narrow, by our tests."], "caution": "Some of these results are doubtful; see the notes after them.", "structure": {"cell": {"a": 3.859, "c": 37.837}, "sites": [["Zn", "3a", 0, 0, 0], ["Zn", "3a", 0, 0, 0.2445], ["Zn", "3a", 0, 0, 0.4963], ["Zn", "3a", 0, 0, 0.748], ["Se", "3a", 0, 0, 0.3092], ["S", "3a", 0, 0, 0.0615], ["S", "3a", 0, 0, 0.558], ["S", "3a", 0, 0, 0.8097]], "relaxed_in": "r²SCAN", "starting_structure": "a calculated one from the Alexandria database"}, "values": {"host_band_gap_eV": 2.72, "stable_charges": [2, 0, -2], "further_charges_may_be_stable": true, "transition_levels": [{"charges": "+2/0", "above_valence_band_eV": 1.21, "below_conduction_band_eV": 1.51}, {"charges": "0/-2", "above_valence_band_eV": 2.33, "below_conduction_band_eV": 0.38}], "formation_energy_with_fermi_level_at_valence_band_top_eV": {"+2": -0.28, "+1": 1.36, "0": 2.14, "-1": 4.52, "-2": 6.81}, "formation_energy_with_fermi_level_in_mid_gap_eV": 2.14, "growth_for_these_energies": {"favours_the_defect": "most", "chemical_potentials_from_elements_at_0_K_eV": {"S": -1.96}, "in_equilibrium_with": ["the phases into which the crystal would decompose, in its place", "elemental Zn", "solid ZnSe from the Materials Project"]}, "opposite_growth": {"chemical_potentials_from_elements_at_0_K_eV": {"S": -0.26}, "in_equilibrium_with": ["the phases into which the crystal would decompose, in its place", "elemental Se", "solid ZnS from the Materials Project"], "adds_to_formation_energy_eV": 1.7}, "capture_of_a_carrier": {"charge_before": 1, "captures": "hole", "zero_phonon_line_eV": 1.64, "relaxation_energy_eV": 1.06, "mean_phonon_energy_meV": 16, "huang_rhys_factor": 65.7, "classical_barrier_to_nonradiative_capture_eV": 0.08, "emission_peak_if_radiative_eV": 0.58, "emission_width_at_300_K_eV": 0.56}}, "ground_state": {"method": "r²SCAN", "program": "our DFT code", "energy_above_hull_meV_per_atom": 10, "magnetic_order": "none"}, "notes_on_the_results": {"notes": ["Aligned by the mean electrostatic potential, HSE06's valence-band top lies 0.37 eV below r²SCAN's, and its conduction-band bottom 0.21 eV above r²SCAN's, whose gap is 2.14 eV with the supercell's settings. Unless it is said below, a deep level stays put while those edges move, so its depth changes by that edge's shift.", "The level (+2/0) takes more than one electron at once (negative U), and there the charge +1 lies 0.43 eV higher. The level (0/−2) takes more than one electron at once, but there the charge −1 lies 0.05 eV higher, so near that a negative U isn't shown.", "At a charge of +2, its 4 nearest Zn (at first 2.35 Å away) move about 0.6 Å outwards. At a charge of 0, its 4 nearest Zn (at first 2.35 Å away) move by up to 0.6 Å outwards and 0.5 Å inwards. At a charge of −2, its 4 nearest Zn (at first 2.35 Å away) move about 0.45 Å inwards.", "These energies put the crystal 10 meV per atom above its competing phases of other formulas, which is within the functional's error, so it is taken as level with them, which narrows the chemical potentials' range or fixes them.", "At a charge of +1 the defect can capture a hole from the valence-band top, which frees 1.64 eV. The atoms then move, by 6.9 amu^½ Å in mass-weighted distance, and give 1.06 eV to phonons, so the emission peaks at 0.58 eV. Of that relaxation, 0.16 eV is the correction for the cell's size, mostly for the ions' polarisation beyond it. The motion and its forces are only those within the cell. By the forces that set off that motion, the phonons' mean energy is 16 meV, and so the Huang–Rhys factor is 66. That makes the band 0.31 eV wide at half its height in the cold, and 0.56 eV at 300 K. The two states' parabolas cross 0.08 eV up, which is the classical barrier to capture without light. Any error in HSE06's gap passes into these energies. This capture is at the level (+2/+1), 1.64 eV above the valence-band top and 1.08 eV below the conduction-band bottom. That isn't among the levels above, since the state at a charge of +1 misses being stable by 0.43 eV where it comes nearest. In that state, with one unpaired electron and 46% of the atoms' spin on four Zn, its 4 nearest Zn (at first 2.35 Å away) move about 0.2 Å outwards. Stiff modes rule the phonons' mean energy, so the Huang–Rhys factor is a lower bound. In our tests in GaN, this method's emission peaks were 0.15 to 0.9 eV too low.", "With the Fermi level at the conduction-band bottom, Se on S's site and a distant vacancy of Se together cost 0.5 eV less, so there this vacancy may turn into such a pair.", "With the Fermi level less than 0.14 eV above the valence-band top its energy is below zero, so it would form until it had pushed the Fermi level back.", "HSE06 often makes so wide a gap too narrow, by a few tenths of an eV or, in the widest, by over 2 eV, so levels may lie further from one edge or both than is given, and one just inside the true gap may be missed. The edges' error also passes into the formation energies of charged states, and of those with a shallow or localised carrier."]}, "run_times": {"this_property": ["Our DFT code, r²SCAN single point (8 atoms, 100 k-points): 6 s on 4 vCPUs (AMD EPYC).", "Our DFT code, HSE06 single point (8 atoms, 100 k-points): 10 min on 16 vCPUs (AMD EPYC).", "Our DFT code, r²SCAN single point with band energies (8 atoms, 128 k-points, bands at 4 k-points): 7 s on 4 vCPUs (Intel Xeon 6975P-C).", "Our DFT code, r²SCAN DFPT Γ-point phonons, permittivity and Born charges with their ground state (8 atoms, 98 k-points, 392-point k-mesh for the density and further k-points of its own for the field's response): 34 s on 16 vCPUs (AMD EPYC).", "pydefect, finite-size charge corrections, 18 runs: 2 to 5 s each on 4 vCPUs, summing to 47 s.", "Its runs, timed or not, include those on the perfect crystal, and any on an element, but not those behind its hull of competing phases."]}}